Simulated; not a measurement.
{"conductor": "Cu (fcc)", "boundary": "Σ5 (001) twist boundary", "disorientation_deg": 36.9, "guest": "N", "series": ["The resistance that guests add to the Σ5 (001) twist boundary of Cu (fcc)", "The resistance that N adds to conductors' grain boundaries"], "method": "Landauer transmission at zero bias between two semi-infinite perfect crystals, from plane-wave PAW DFT in our DFT code, in r²SCAN, PBEsol and LAK (the meta-GGA of Lebeda, Aschebrock and Kümmel), all on one structure. The junction's potential comes from a slab of 141 atoms, with about 15 Å or more of each crystal, k-points that span 38 Å or more, a Gaussian smearing of 0.1 eV and no search for lower electronic states. Each crystal's potential comes from a bulk run of its own. The plane waves fade out smoothly around 510 eV in r²SCAN, 480 eV in PBEsol and 570 eV in LAK. The conductance per area, G, is averaged over the electrons' energies at 300 K, with the atoms at rest, and is summed over 334 inequivalent k-points in r²SCAN, which the program refined. With G₁ and G₂ the perfect crystals' ballistic conductances, the specific resistance is 1/G − (1/G₁ + 1/G₂)/2, a formula that takes the arriving electrons' directions to be randomised. 1 fΩ m² is 10⁻¹⁵ Ω m². Those sizes and methods are of the cell with 3.13 guests per nm². The clean boundary has the same cutoffs, in its own repeat.", "structure_found_by": "The clean boundary is flat, ordered and at 0 K. 11,328 trials on interatomic potentials, ranked by the learned potential PET-MAD, proposed its forms. r²SCAN relaxed the best in a periodic bicrystal, whose boundaries are about 14 Å apart, and this is the lowest that ended soundly, or the simplest that ties with it. It was then set between two perfect crystals at r²SCAN's lattice, which were held at the offset of that bicrystal's grains, and r²SCAN relaxed the 22 Å between them again, in a slab with about 7 Å or more of each. At 1.56 guests per nm², a learned potential proposed the guest's sites, r²SCAN relaxed 12 of them, and the lowest sound one was taken. Each denser cell starts from that site in a smaller repeat, with no new search, so it needn't be the lowest form at its coverage, and whether it would form wasn't calculated. Every cell was relaxed as a bicrystal with guests at one of its two boundaries, whose grains could part and slide, and then between perfect crystals as the clean one was. The guests are an ordered array, and not a random one. The dilute guest had no moment over 0.1 μB, so no cell has spin.", "tests": "On 15 ordered grain boundaries in 11 conductors, 25 Å of each crystal in the slab changed the resistance by at most 0.5%. Relaxing a region about 10 Å thicker around each of those boundaries changed its resistance by at most 2%. As a second code, SIESTA with TBtrans repeated 200 of our smaller ordered boundaries in PBEsol, on the same structures and by the same formula. Of those, 95 had a guest, and 183 were drawn at random. It gave no result on 2 more. Our DFT code's whole resistance differed from SIESTA's by a median 1.3%, and by at most 20%. In seven null tests, in which the guest was the host's own atom in a shaken supercell, the resistance came within 1.5% of the clean boundary's, and our margin for a real change is twice that. Without the refined run, what the guests add in the main method moved by a median 0.2% of the clean boundary's resistance, and by at most 3%, in 51 cells of 19 cases. A null test at copper's coherent twin was then 3.6% off, so without that run the margin is 7% at a boundary that reflects under a tenth.", "lab_check": "We found no usable measurement of what a known amount of an impurity adds to a boundary's resistance. On elemental metals' clean boundaries this method missed its lab check, as in earlier studies, since real polycrystals resisted up to several times as much.", "the_dilute_site": {"about": "In r²SCAN, PBEsol and RPBE, on r²SCAN's structures, scaled to each method's lattice, at a fixed length and at 0 K. A negative energy favours the boundary over the guest's lowest site in the bulk. In 20 tests, twice the area moved such an energy by about 0.04 eV on average (3 to 6% of the mean size), and by 0.2 eV at most. The lab check above isn't of these energies.", "sort": "an added atom", "distance_from_the_boundary's_plane_A": 0.31, "segregation_energy_eV": {"r²SCAN": -0.64, "PBEsol": -0.65, "RPBE": -0.47}}, "by_coverage": [{"guests_per_nm2": 1.56, "guests'_spacing_along_their_rows_and_between_those_A": [8.0, 8.0], "doubts": ["Some of these results are doubtful; see the notes after them."], "results": {"r²SCAN": {"specific_resistance_fOhm_m2": 0.301, "conductance_per_fOhm_m2": 0.8299, "perfect_crystal's_ballistic_conductance_per_fOhm_m2": 1.11, "percent_of_channels_reflected": 25.0, "percent_that_must_reflect_for_want_of_a_channel_at_the_same_wavevector_of_this_cell": 2.0, "program's_estimate_of_the_k_sum's_error_in_the_conductance_percent": 0.4}, "PBEsol": {"specific_resistance_fOhm_m2": 0.298, "conductance_per_fOhm_m2": 0.8339, "perfect_crystal's_ballistic_conductance_per_fOhm_m2": 1.11, "percent_of_channels_reflected": 24.9, "percent_that_must_reflect_for_want_of_a_channel_at_the_same_wavevector_of_this_cell": 2.0, "program's_estimate_of_the_k_sum's_error_in_the_conductance_percent": 0.4}, "LAK": {"specific_resistance_fOhm_m2": 0.305, "conductance_per_fOhm_m2": 0.8257, "perfect_crystal's_ballistic_conductance_per_fOhm_m2": 1.1, "percent_of_channels_reflected": 25.2, "percent_that_must_reflect_for_want_of_a_channel_at_the_same_wavevector_of_this_cell": 2.0, "program's_estimate_of_the_k_sum's_error_in_the_conductance_percent": 0.4}}, "clean_boundary's_specific_resistance_fOhm_m2": {"r²SCAN": 0.158, "PBEsol": 0.16, "LAK": 0.156}, "added_resistance_fOhm_m2": {"r²SCAN": 0.143, "PBEsol": 0.138, "LAK": 0.149}, "added_as_percent_of_the_clean": {"r²SCAN": 90, "PBEsol": 86, "LAK": 95}, "agreement": "All 3 methods with a value have it raise the resistance, by 86% to 95%.", "in_r²SCAN": {"guest's_neighbours_within_1.25_times_its_shortest_bonds_A": {"Cu": [1.98, 1.98, 1.99, 2.01, 2.03, 2.04]}, "widening_over_the_clean_boundary_A": 0.08, "grains'_slide_from_the_start_A": 0.11, "largest_change_in_a_distance_under_3.5_A_from_the_start_A": 0.08, "guest's_Bader_charge_e": -1.21}, "notes_on_the_results": {"doubts": ["In r²SCAN and PBEsol and LAK this cell or the clean one lacks the second, refined self-consistent run, so their difference is less sure."]}}, {"guests_per_nm2": 3.13, "guests'_spacing_along_their_rows_and_between_those_A": [5.7, 5.7], "doubts": ["Some of these results are doubtful; see the notes after them."], "results": {"r²SCAN": {"specific_resistance_fOhm_m2": 0.607, "conductance_per_fOhm_m2": 0.6617, "perfect_crystal's_ballistic_conductance_per_fOhm_m2": 1.11, "percent_of_channels_reflected": 40.2, "percent_that_must_reflect_for_want_of_a_channel_at_the_same_wavevector_of_this_cell": 5.0, "program's_estimate_of_the_k_sum's_error_in_the_conductance_percent": 0.6}, "PBEsol": {"specific_resistance_fOhm_m2": 0.593, "conductance_per_fOhm_m2": 0.669, "perfect_crystal's_ballistic_conductance_per_fOhm_m2": 1.11, "percent_of_channels_reflected": 39.7, "percent_that_must_reflect_for_want_of_a_channel_at_the_same_wavevector_of_this_cell": 5.0, "program's_estimate_of_the_k_sum's_error_in_the_conductance_percent": 0.6}, "LAK": {"specific_resistance_fOhm_m2": 0.618, "conductance_per_fOhm_m2": 0.6559, "perfect_crystal's_ballistic_conductance_per_fOhm_m2": 1.1, "percent_of_channels_reflected": 40.5, "percent_that_must_reflect_for_want_of_a_channel_at_the_same_wavevector_of_this_cell": 5.0, "program's_estimate_of_the_k_sum's_error_in_the_conductance_percent": 0.6}}, "clean_boundary's_specific_resistance_fOhm_m2": {"r²SCAN": 0.158, "PBEsol": 0.16, "LAK": 0.156}, "added_resistance_fOhm_m2": {"r²SCAN": 0.449, "PBEsol": 0.433, "LAK": 0.462}, "added_as_percent_of_the_clean": {"r²SCAN": 284, "PBEsol": 270, "LAK": 295}, "agreement": "All 3 methods with a value have it raise the resistance, by 270% to 295%.", "in_r²SCAN": {"guest's_neighbours_within_1.25_times_its_shortest_bonds_A": {"Cu": [1.97, 1.97, 1.98, 1.99, 2.02, 2.03]}, "widening_over_the_clean_boundary_A": 0.13, "grains'_slide_from_the_start_A": 0.26, "largest_change_in_a_distance_under_3.5_A_from_the_start_A": 0.23, "guest's_Bader_charge_e": -1.22}, "notes_on_the_results": {"doubts": ["In r²SCAN and PBEsol and LAK this cell or the clean one lacks the second, refined self-consistent run, so their difference is less sure."]}}], "the_boundary": {"about": "In r²SCAN, for the clean boundary in the periodic bicrystal. A bond joins atoms within 3.05 Å. An atom is disturbed if its neighbours lie, as a root mean square, over a tenth of the shortest bond from their places in either grain.", "lattice_constants_A": [3.576, 3.576, 3.576], "energy_J_m2": 0.824, "excess_volume_A3_per_A2": 0.3, "repeat's_area_A2": 32.0, "the_boundary's_plane_is": "no mirror or glide plane", "disturbed_atoms_per_nm2": 31.3, "net_bonds_missing_per_nm2": 25.0, "shortest_distances_A": {"bicrystal": {"Cu–Cu": 2.35}, "bulk": {"Cu–Cu": 2.53}}}, "structure_at_3.13_guests_per_nm2": {"guest's_place_among_the_atoms_between_counted_from_0": 30, "repeat_in_the_plane_A": [[5.6536, 0.0, 0.0], [0.0, 5.6536, 0.0]], "lower_crystal": {"fills_the_heights_below_A": 2.834, "vectors_A": [[-1.1307, 2.2614, 0.0], [-2.2614, -1.1307, 0.0], [1.6961, -0.5654, 1.7878]], "atoms_A": [["Cu", 2.55, 1.962, 5.516]]}, "atoms_between_A": [["Cu", 0.852, 2.527, 3.733], ["Cu", 4.245, 1.397, 3.729], ["Cu", 1.985, 0.266, 3.733], ["Cu", 5.376, 4.789, 3.732], ["Cu", 3.114, 3.657, 3.732], ["Cu", 2.55, 1.963, 5.525], ["Cu", 0.286, 0.831, 5.523], ["Cu", 3.68, 5.354, 5.523], ["Cu", 1.418, 4.224, 5.524], ["Cu", 4.811, 3.093, 5.523], ["Cu", 4.246, 1.396, 7.307], ["Cu", 1.98, 0.267, 7.308], ["Cu", 0.854, 2.528, 7.31], ["Cu", 3.116, 3.661, 7.311], ["Cu", 5.374, 4.787, 7.316], ["Cu", 2.548, 1.966, 9.091], ["Cu", 3.668, 5.357, 9.098], ["Cu", 0.289, 0.83, 9.098], ["Cu", 1.421, 4.225, 9.099], ["Cu", 4.814, 3.089, 9.1], ["Cu", 4.231, 1.398, 10.855], ["Cu", 5.371, 4.787, 10.866], ["Cu", 3.107, 3.659, 10.895], ["Cu", 0.875, 2.514, 10.896], ["Cu", 1.981, 0.286, 10.911], ["Cu", 4.861, 3.125, 12.642], ["Cu", 1.388, 4.257, 12.663], ["Cu", 3.685, 5.265, 12.686], ["Cu", 0.296, 0.804, 12.703], ["Cu", 2.494, 2.023, 12.799], ["N", 4.233, 1.386, 13.483], ["Cu", 5.627, 4.85, 14.729], ["Cu", 2.264, 3.812, 14.858], ["Cu", 1.103, 1.581, 14.909], ["Cu", 3.308, 0.419, 14.954], ["Cu", 4.462, 2.654, 14.986], ["Cu", 1.634, 5.485, 16.653], ["Cu", 0.524, 3.256, 16.671], ["Cu", 3.93, 4.373, 16.673], ["Cu", 5.063, 0.946, 16.696], ["Cu", 2.763, 2.112, 16.719], ["Cu", 3.345, 0.4, 18.468], ["Cu", 4.481, 2.671, 18.467], ["Cu", 1.081, 1.538, 18.474], ["Cu", 2.215, 3.806, 18.477], ["Cu", 5.614, 4.931, 18.485], ["Cu", 2.783, 2.102, 20.254], ["Cu", 3.913, 4.364, 20.258], ["Cu", 1.652, 5.499, 20.262], ["Cu", 5.039, 0.976, 20.261], ["Cu", 0.521, 3.232, 20.26], ["Cu", 4.476, 2.67, 22.049], ["Cu", 3.347, 0.407, 22.048], ["Cu", 2.216, 3.799, 22.044], ["Cu", 1.086, 1.539, 22.048], ["Cu", 5.609, 4.931, 22.046], ["Cu", 0.52, 3.235, 23.84], ["Cu", 5.043, 0.973, 23.839], ["Cu", 3.911, 4.366, 23.839], ["Cu", 2.781, 2.104, 23.839], ["Cu", 1.65, 5.495, 23.84]], "upper_crystal": {"fills_the_heights_above_A": 24.736, "vectors_A": [[-2.2614, 1.1307, 0.0], [-1.1307, -2.2614, 0.0], [1.6961, 0.5654, 1.7878]], "atoms_A": [["Cu", 2.781, 2.104, 20.266]]}}, "run_times": ["r²SCAN relaxation between two leads, in our DFT code (100 atoms): 19 s on one H200.", "r²SCAN relaxation of a bicrystal and its third vector, in our DFT code, 2 runs (76 to 151 atoms): 13 to 17 s each on one H100.", "r²SCAN relaxation of a bicrystal and its third vector, in our DFT code (150 atoms): 236 s on 32 vCPUs (AMD EPYC 9755).", "r²SCAN relaxation between two leads, in our DFT code, 2 runs (101 to 191 atoms): 17 to 24 s each on one H100.", "r²SCAN transmission in our DFT code, 2 runs (141 to 271 atoms): 73 to 238 s each on one H100.", "PBEsol transmission in our DFT code, 3 runs (140 to 271 atoms): 85 to 231 s each on one H100.", "LAK transmission in our DFT code, 2 runs (141 to 271 atoms): 79 to 387 s each on one H100.", "r²SCAN transmission in our DFT code (140 atoms): 3,004 s on 32 vCPUs (Intel Xeon).", "LAK transmission in our DFT code (140 atoms): 1,761 s on 32 vCPUs (AMD EPYC).", "r²SCAN relaxation of a bicrystal and its third vector, in our DFT code (75 atoms): 193 s on 16 vCPUs (AMD EPYC 9755)."]}